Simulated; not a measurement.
{"formula": "CrMn2FeN", "space_group": "P4/mmm", "property": "plasma frequency and Fermi velocity", "method": {"name": "r²SCAN", "program": "The DFT code and BoltzTraP2 26.3.1", "known_error": "In our tests on 28 metals, its plasma frequencies missed the measured ones by 13% in the median and were mostly too high, most of all in the magnets Fe and FeSn, at 1.7 and 2.6 times the measured."}, "notes": ["BoltzTraP2 interpolated the bands from 308 irreducible k-points. The sums over the Fermi surface are at 300 K, without spin–orbit coupling. The plasma frequency is Drude's, unscreened. All electrons are taken to have one mean free path λ, which isn't calculated. Correlations that make electrons heavier are left out.", "These are the figures of the magnetic order that is given, and can change much with that order.", "The remaining notes are on the crystal's structure and ground state.", "r²SCAN can give a metal moments that are too large, or that the real one lacks, and can choose the wrong order.", "r²SCAN puts the magnetic metals Cr, Fe and Co too low in energy beside many of their compounds, so this crystal's energy above the hull may be too high."], "values": {"plasma_frequency_eV": 3.59, "rms_fermi_velocity_1e5_m_per_s": 3.0, "resistivity_times_mean_free_path_1e-16_ohm_m2": 13.5, "lowest_plasma_frequency_eV": 3.32, "highest_plasma_frequency_eV": 3.71, "resistivity_times_mean_free_path_along_best_axis_1e-16_ohm_m2": 12.4, "resistivity_times_mean_free_path_along_worst_axis_1e-16_ohm_m2": 14.2, "spin_polarisation_of_current_percent": 14}, "structure": {"cell": {"a": 3.949, "c": 3.868}, "sites": [["Cr", "1a", 0, 0, 0], ["Mn", "2e", 0, 0.5, 0.5], ["Fe", "1c", 0.5, 0.5, 0], ["N", "1b", 0, 0, 0.5]], "relaxed_in": "r²SCAN", "starting_structure": "a calculated one from the Alexandria database"}, "ground_state": {"method": "r²SCAN", "program": "dft", "energy_above_hull_meV_per_atom": 136, "magnetic_order": "ferrimagnetic"}, "notes_on_the_results": {"notes": ["The plasma frequency is 3.71 eV in the ab plane and 3.32 along c, with a root mean square of 3.59.", "The resistivity times λ is 14.2 × 10⁻¹⁶ Ω m² in the ab plane and 12.4 along c, with a harmonic mean of 13.5.", "The mean plasma frequency is 2.71 eV for the majority spin and 2.35 eV for the minority spin, which add in squares. In these sums the two spins have 0.20 and 0.46 states per eV and atom, with root-mean-square velocities of 4.08 and 2.36 × 10⁵ m/s. With one relaxation time, the current's spin polarisation is 14%, in favour of the majority spin."]}, "run_times": {"this_property": ["r²SCAN single point with band energies (5 atoms, 1,458 k-points, bands at 128 k-points, spin-polarised): 22 s on 4 vCPUs (AMD EPYC).", "r²SCAN single point with band energies, 2 runs (5 atoms, 1,458 k-points, spin-polarised): 10 s (bands at 320 k-points) and 13 s (bands at 308 k-points) on 16 vCPUs (AMD EPYC).", "BoltzTraP2, band interpolation and Boltzmann transport, 2 runs (5 atoms, 9 bands): 6 s (128 irreducible k-points) and 6 s (308 irreducible k-points) on 4 vCPUs (AMD EPYC).", "Together these used 8.4 vCPU-minutes."]}}